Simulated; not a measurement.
{"formula": "YIr2Al4", "space_group": "Pnma", "property": "optical response and colour of a metal", "method": {"name": "r²SCAN", "program": "dft", "known_error": "In our tests on 21 metals, its reflectance near 633 nm missed the measured one by 4 percentage points in the median, but by 19 to 28 in copper, TiN and AuAl₂, and in an earlier test by 38 in VN."}, "notes": ["The spectrum is that of independent particles, without local fields or spin–orbit coupling. The free electrons' damping isn't calculated, but taken as 0.1 eV. The transitions between bands are smeared by 0.1 eV, and their lifetimes, which would smooth peaks and dips, are left out.", "A reflectance is a flat surface's at normal incidence, and the colour is that of its mirror reflection in daylight. They and ε are means over polarisations. The film is free-standing and has that mean ε, and the sunlight is AM1.5G. The sphere is far smaller than the wavelength, and a value for a range is a mean over photon energy.", "The lowest plasmon is taken as the first energy at which ε₁ rises through zero with an ε₂ under 2, or under 5 if that zero is sharp. The strongest peak of energy loss can lie far higher. Over 8 eV ε₁ often grazes zero, so the plasmon can be many eV wide, and another zero could have counted. Its energy hasn't been tested against measurement."], "values": {"unscreened_plasma_energy_of_free_electrons_eV": 3.47, "least_unscreened_plasma_energy_over_polarisations_eV": 2.49, "polarisation_of_plasmon_and_onset": "along b", "lowest_plasmon_eV": 17.95, "interband_onset_eV": null, "reflectance_percent": {"450 nm": 47, "550 nm": 57, "633 nm": 61, "650 nm": 62}, "permittivity_at_633_nm": {"ε1": -6.6, "ε2": 18}, "interband_ε2": {"0.5 eV": 82, "0.75 eV": 59, "1 eV": 41, "1.25 eV": 32, "1.5 eV": 26, "2 eV": 17, "3 eV": 11, "5 eV": 6.7}, "plasmonic_quality_−ε1/ε2_at_633_nm": 0.37, "colour_CIELAB": {"L*": 80, "a*": 0, "b*": 9, "C*": 9}, "sunlight_absorbed_by_an_opaque_piece_percent": 38, "daylight_through_a_10_nm_film_percent": 29, "width_of_hyperbolic_range_eV": 0.0, "absorption_of_a_small_sphere_in_water_um2_per_um3": {"400 to 700 nm": 20, "700 to 1350 nm": 4.7}, "mean_interband_ε2_from_800_to_2500_nm": 45}, "structure": {"cell": {"a": 17.116, "b": 4.254, "c": 6.573}, "sites": [["Y", "4c", 0.1407, 0.25, 0.0251], ["Ir", "4c", 0.2141, 0.25, 0.5421], ["Ir", "4c", 0.4627, 0.25, 0.7443], ["Al", "4c", 0.0691, 0.25, 0.4927], ["Al", "4c", 0.3022, 0.25, 0.24], ["Al", "4c", 0.3146, 0.25, 0.8367], ["Al", "4c", 0.4679, 0.25, 0.3529]], "relaxed_in": "r²SCAN", "starting_structure": "a calculated one from the Alexandria database"}, "ground_state": {"method": "r²SCAN", "program": "dft", "energy_above_hull_meV_per_atom": 108, "magnetic_order": "none"}, "notes_on_the_results": {"notes": ["The free electrons' plasma energy is 3.47 eV (2.5 along a, 4.7 along b and 2.8 along c). The plasmon is given for light polarised along b, where the crystal conducts best. That polarisation's ε₁ first rises through zero at 3.49 eV, but with an ε₂ of 8.5 that is too damped to count as a plasmon. The lowest zero that is sharp, or has little loss, is the plasmon at 17.95 eV.", "For light polarised along b, the ε₂ of the transitions between bands is already over 1 at 0.3 eV, the lowest energy that is looked at, so no onset is given. A clear window, in which it stays under 1 just above the plasmon, is looked for only where the plasmon lies under 5 eV.", "At 633 nm, depending on the polarisation, it reflects 59% along a, 65% along b and 60% along c, a contrast of 6 points.", "The absorption of a small sphere of it in water has no strong, clear peak between 0.5 and 5 eV, but rises to 60 μm² per μm³ by 5 eV. The sphere's plasmon needs ε₁ near −3.5 and a small ε₂.", "From 3.49 eV to 6.00 eV, ε₁ is negative for one polarisation and positive for another, and that is the widest of several such stretches. But to count as hyperbolic it has to be larger in size than ε₂ in both, and no such range is 0.05 eV wide. Within that stretch it comes nearest at 4.96 eV, where ε is 0.52 + 7.2i along a, 0.98 + 6.5i along b and −0.93 + 6.4i along c."]}, "run_times": {"this_property": ["r²SCAN single point with independent-particle optics (28 atoms, 140 k-points, 70-point k-mesh for the optics, 321 bands, k·p interpolation between the k-points): 2.7 min on 16 vCPUs (Intel Xeon)."]}}